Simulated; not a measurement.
{"reaction": "ZnMeI → ZnI + Me", "what": "Loss of Me from iodo(methyl)zinc as a radical, in the gas", "ligands": {"Me": "methyl"}, "about": "Each species is calculated as one uncharged molecule in vacuum, in its lowest form found, whatever its form in a real solid, liquid or vapour. Molecules are chosen to fill series, and some have never been made.", "series": ["Loss of X from ZnIX as a radical, in the gas", "Loss of Me from ZnMeZ as a radical, in the gas"], "method": {"program": "The DFT code, in Gaussian basis sets, with all electrons and scalar relativity (X2C).", "structures": "Shapes, conformers and spins were searched with the learned potential OrbMol-v2. The lowest few of each spin were then relaxed in PBE0-D3(BJ), which also gave the harmonic vibrations. That used x2c-TZVPPall on C and H, and the energies' basis on other atoms.", "energies": "Single points on those structures, each with a search for lower electronic states, in x2c-TZVPPall (quadruple zeta from K on) with added diffuse functions, and with no counterpoise correction. Open shells are unrestricted, and so is a singlet where that lowers it. Each species has the spin that is lowest in ωB97M-V, which is the main method. ωB97M(2) is a double hybrid.", "CCSD(T)": "On restricted Hartree–Fock orbitals, in x2c-TZVPPall, plus MP2's change on going to x2c-QZVPPall with added diffuse functions. Hf to Hg instead have cc-pwCVTZ-PP and cc-pwCVQZ-PP, with core potentials. The valence is correlated, with any shells just under it, and the rest is frozen. It isn't extrapolated to a complete basis.", "thermal_terms": "An ideal gas at 1 bar, of rigid rotors with PBE0-D3(BJ)'s unscaled harmonic vibrations. The entropy of modes under about 100 cm⁻¹ is damped by Grimme's formula. Only one conformer counts, so entropies and free energies of floppy molecules are rough. All the methods share these terms, and the spin–orbit shift.", "charges_and_bond_orders": "Intrinsic charges and spin populations come from the DFT code's own form of intrinsic atomic orbitals, and bond orders are Wiberg–Mayer indices in similar orbitals.", "spin_orbit_coupling": "Its shift is that of self-consistent two-component PBE0, in a triple-zeta basis with spin–orbit core potentials on heavy atoms. A light degenerate radical has its first-order lowering instead, and a free F, Cl or Br atom has its hydride's shift plus that lowering (an atom's from the DFT code's built-in PBE atom)."}, "check_against_measurements": "Bonds like this one missed the check: ωB97M-V puts the first bonds of ZnEt2, CdMe2 and HgMe2 15 to 26% over their measured values, and CCSD(T) is high too. On 36 measured main-group bond enthalpies (nearly all to H, halogens or alkyls, and none of them to Ga or In), ωB97M-V is off by a mean of 10 kJ/mol (3.1%), and passes the marks that were set beforehand.", "check_of_the_search": "Of 139 random reactions that were searched again, with 2.5 times the effort and other random starts, 0 of 263 species and 2 of 32 saddles came out over 4 kJ/mol lower. The largest fall in a barrier was 41 kJ/mol (13%). The reaction enthalpies moved by a mean of 0.1 kJ/mol (0.04%). That leaves out 1 whose repeat hadn't ended.", "products_less_reactants": {"enthalpy_at_298_K_kJ_per_mol": {"ωB97M-V": 302.8, "PBE0-D3(BJ)": 289.7, "r²SCAN-D4": 281.4, "ωB97M(2)": 307.8, "CCSD(T)": 313.5}, "agreement": "The 5 values agree on its sign. They span 32 kJ/mol, or 11% of ωB97M-V's.", "its_parts_kJ_per_mol": {"ωB97M-V electronic energy": 315.3, "spin–orbit shift": -1.4, "PBE0-D3(BJ) zero-point energy": -15.6, "heating to 298 K": 4.4}, "PBE0-D3(BJ)_entropy_at_298_K_J_per_mol_K": 150, "ωB97M-V_Gibbs_energy_at_1_bar_kJ_per_mol": {"298 K": 258, "500 K": 227, "700 K": 195}, "D3(BJ)_dispersion's_part_of_PBE0's_value_kJ_per_mol": 3.8}, "the_broken_bond_in_PBE0-D3(BJ)": {"ligand": "Me", "distances_Å": {"Zn–C": 1.92}, "bond_order": 0.62, "relaxed_force_constant_N_per_m": 233, "ligand's_intrinsic_charge_e": -0.51, "ligand's_Bader_charge_e": -0.33, "electronic_energy_to_part_the_unrelaxed_fragments_kJ_per_mol": 337, "their_relaxation_afterwards_kJ_per_mol": {"the rest": -2, "the ligand": -33}}, "ceilings_on_the_rate": {"method": "A rough ceiling, as no path was searched: the equilibrium constant, times the rate at which the two products would rejoin if every collision of hard spheres 5 Å across did so, and at most kT/h. A barrier to rejoining, a change of spin or the need to line up makes the real rate lower, perhaps by powers of ten. It's the forward rate alone, in the high-pressure limit, so a small molecule at a reactor's pressure can be far slower, and a surface far faster. The rates aren't checked against measurements, and an error of 10 kJ/mol changes one 8-fold at 300 °C. The methods share their entropies, whose error can be tenfold too, and isn't in the spread.", "200 °C": {"log10_of_the_rate_per_s": {"ωB97M-V": -15.5, "PBE0-D3(BJ)": -14.0, "r²SCAN-D4": -13.1, "ωB97M(2)": -16.0, "CCSD(T)": -16.6}, "spread_across_methods_in_powers_of_ten": 3.5, "in_ωB97M-V": {"set_by": "the products' parting", "ΔH_kJ_per_mol": 303, "log10_of_the_prefactor_of_exp(−ΔH/RT)_per_s": 18.0}}, "300 °C": {"log10_of_the_rate_per_s": {"ωB97M-V": -9.6, "PBE0-D3(BJ)": -8.4, "r²SCAN-D4": -7.7, "ωB97M(2)": -10.1, "CCSD(T)": -10.6}, "spread_across_methods_in_powers_of_ten": 2.9, "in_ωB97M-V": {"set_by": "the products' parting", "ΔH_kJ_per_mol": 303, "log10_of_the_prefactor_of_exp(−ΔH/RT)_per_s": 18.0}}, "400 °C": {"log10_of_the_rate_per_s": {"ωB97M-V": -5.5, "PBE0-D3(BJ)": -4.5, "r²SCAN-D4": -3.9, "ωB97M(2)": -5.9, "CCSD(T)": -6.4}, "spread_across_methods_in_powers_of_ten": 2.5, "in_ωB97M-V": {"set_by": "the products' parting", "ΔH_kJ_per_mol": 302, "log10_of_the_prefactor_of_exp(−ΔH/RT)_per_s": 17.9}}}, "species": [{"species": "ZnMeI", "name": "iodo(methyl)zinc", "formula": "CH3IZn", "spin": "singlet", "starts_relaxed": {"by the learned potential": 24, "by DFT, until clearly higher": 3}, "in_PBE0-D3(BJ)": {"bonds_to_the_centre": [{"ligand": "Me", "count": 1, "distances_Å": {"Zn–C": 1.92}, "bond_order": 0.62, "relaxed_force_constant_N_per_m": 233, "ligand's_intrinsic_charge_e": -0.51}, {"ligand": "I", "count": 1, "distances_Å": {"Zn–I": 2.415}, "bond_order": 0.51, "relaxed_force_constant_N_per_m": 171, "ligand's_intrinsic_charge_e": -0.64}], "angles_degrees": {"C–Zn–I": [180]}, "centre's_charge_e": {"intrinsic": 1.16, "Bader": 0.8}, "dipole_moment_D": 2.11, "highest_filled_level_eV": -7.55, "orbital_gap_eV": 6.71, "zero_point_energy_kJ_per_mol": 95.1, "entropy_at_298_K_J_per_mol_K": 308, "strongest_harmonic_infrared_bands_[cm⁻¹,km/mol]": [[240, 14], [586, 26], [706, 46], [3055, 10], [3148, 9]], "atoms_Å": "Zn 0.000 0.000 0.000; C 1.892 0.029 0.323; H 2.108 -0.280 1.346; H 2.402 -0.652 -0.361; H 2.284 1.035 0.171; I -2.379 -0.033 -0.413"}}, {"species": "ZnI", "name": "zinc monoiodide", "formula": "IZn", "spin": "doublet", "⟨S²⟩_in_ωB97M-V": 0.756, "starts_relaxed": {"by the learned potential": 8, "by DFT, until clearly higher": 1}, "in_PBE0-D3(BJ)": {"bonds_to_the_centre": [{"ligand": "I", "count": 1, "distances_Å": {"Zn–I": 2.491}, "bond_order": 0.6, "relaxed_force_constant_N_per_m": 120, "ligand's_intrinsic_charge_e": -0.66}], "centre's_charge_e": {"intrinsic": 0.66, "Bader": 0.42}, "centre's_intrinsic_spin_population": 0.66, "dipole_moment_D": 2.27, "highest_filled_level_eV": -6.36, "orbital_gap_eV": 2.77, "zero_point_energy_kJ_per_mol": 1.3, "entropy_at_298_K_J_per_mol_K": 264, "strongest_harmonic_infrared_bands_[cm⁻¹,km/mol]": [[217, 15]], "atoms_Å": "Zn 0.000 0.000 0.000; I 0.054 0.879 2.330"}}, {"species": "Me", "name": "methyl radical", "formula": "CH3", "smiles": "[CH3]", "spin": "doublet", "⟨S²⟩_in_ωB97M-V": 0.753}], "run_times": ["search over shapes, conformers and spins, with the learned potential OrbMol-v2, 3 runs (2 to 6 atoms): 12 to 17 s each on 4 vCPUs (AMD EPYC, Intel Xeon).", "PBE0-D3(BJ) relaxations and vibrations, in the DFT code, 3 runs (2 to 6 atoms): 14 to 208 s each on 4 vCPUs (AMD EPYC, Intel Xeon).", "single points in four functionals, with PBE0's charges and bond orders, in the DFT code, 3 runs (2 to 6 atoms): 15 to 77 s each on 4 vCPUs (AMD EPYC).", "PBE0 single points without and with spin–orbit coupling, in the DFT code, 3 runs (2 to 6 atoms): 3 to 18 s each on 4 vCPUs (AMD EPYC).", "CCSD(T) in a triple-zeta basis, and MP2 in a quadruple-zeta one, in the DFT code (6 atoms): 34 s on 8 vCPUs (AMD EPYC).", "CCSD(T) in a triple-zeta basis, and MP2 in a quadruple-zeta one, in the DFT code, 2 runs (2 to 4 atoms): 4 to 27 s each on 4 vCPUs (AMD EPYC).", "PBE0-D3(BJ) single points of the two unrelaxed fragments, in the DFT code (2 atoms): 11 s on 4 vCPUs (AMD EPYC)."]}